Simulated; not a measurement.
{"formula": "Li2Cd2O3", "space_group": "C2/m", "property": "electric field gradients and quadrupole couplings", "method": {"name": "r²SCAN", "program": "dft", "known_error": "In our tests on 74 crystals, 83 quadrupole couplings of various elements lay typically 10% from the measured ones, and within 25% four times in five, though small ones can be far off."}, "notes": ["The gradients are for atoms at rest. Vzz is the tensor's principal value of largest size. A coupling is the size of eQVzz/h, for the isotope's tabulated quadrupole moment Q (Stone, IAEA, INDC(NDS)-0833, 2021). A site's number counts its element's sites in the structure's order.", "The remaining notes are on the crystal's structure and ground state.", "The gap of an oxide of Zn, Cd, In or tetravalent Sn in r²SCAN is often half the real one."], "caution": "The crystal's structure or ground state is in some doubt; see the notes after the results.", "values": {"sites": {"Li": {"Vzz_1e21_V_per_m2": -0.134, "asymmetry": 0.12, "Vzz_axis": "at 21° to its shortest bond (to O)", "isotope": "7Li", "quadrupole_coupling_size_MHz": 0.13, "highest_NQR_line_MHz": 0.065}, "Cd": {"Vzz_1e21_V_per_m2": 15.9, "asymmetry": 0.01}, "O1": {"Vzz_1e21_V_per_m2": -6.73, "asymmetry": 0.05, "isotope": "17O", "quadrupole_coupling_size_MHz": 4.17, "highest_NQR_line_MHz": 1.25}, "O2": {"Vzz_1e21_V_per_m2": -2.27, "asymmetry": 0.46, "isotope": "17O", "quadrupole_coupling_size_MHz": 1.4, "highest_NQR_line_MHz": 0.405}}}, "structure": {"cell": {"a": 10.584, "b": 3.208, "c": 5.357, "beta": 114.81}, "sites": [["Li", "4i", 0.1795, 0, 0.3288], ["Cd", "4i", 0.395, 0, 0.1558], ["O", "2a", 0, 0, 0], ["O", "4i", 0.2103, 0, 0.7044]], "relaxed_in": "r²SCAN", "starting_structure": "a calculated one from the Alexandria database"}, "ground_state": {"method": "r²SCAN", "program": "dft", "energy_above_hull_meV_per_atom": 55, "magnetic_order": "none"}, "notes_on_the_results": {"notes": ["The remaining notes are on the crystal's structure and ground state.", "Learned potentials relaxed some other structures of this formula and put them higher, and DFT didn't calculate them, so one may still be lower."]}, "run_times": {"this_property": ["r²SCAN single point with electric field gradients (7 atoms, 480 k-points): 7 s on 4 vCPUs (Intel Xeon)."]}}